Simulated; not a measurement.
{"formula": "Li2ZrO3", "space_group": "C2/c", "property": "the cohesive energy, and the share of it that comes from correlation", "method": {"name": "AFQMC on cohesion, starting from the crystal as relaxed in r²SCAN", "program": "Our DFT code; VASP 6.6.1", "as_run": ["Our DFT code calculated the energy by auxiliary-field quantum Monte Carlo (AFQMC) for the structure that r²SCAN relaxed, in a supercell of 12 atoms at one k-point, with a basis made from PBEsol's orbitals. VASP carried it to the infinite crystal by the random-phase approximation (RPA) on Hartree–Fock orbitals."], "by_quantity": ["cohesive energy: AFQMC"], "in_general": "Auxiliary-field quantum Monte Carlo (AFQMC), without a constraint, in a supercell of up to 168 electrons, carried to the infinite crystal by Hartree–Fock and the random-phase approximation (RPA). It leaves out vibrations and spin–orbit coupling. Our DFT code does the random walk, with harder atomic datasets than a ground state's, at their own cutoff. VASP gives Hartree–Fock and the RPA. Our own scripts choose the supercells, extrapolate in the basis and the k-mesh, and add the parts.", "caveats": ["The error is judged from tests against measurements, the walk's noise and the supercell's shape."]}, "notes": ["Our DFT code calculated the energy by auxiliary-field quantum Monte Carlo (AFQMC) for the structure that r²SCAN relaxed, in a supercell of 12 atoms at one k-point, with a basis made from PBEsol's orbitals. VASP carried it to the infinite crystal by the random-phase approximation (RPA) on Hartree–Fock orbitals."], "caution": "Some of these results are doubtful; see the notes after them.", "values": {"cohesive_energy_by_AFQMC_in_eV_per_atom": 5.95, "correction_by_AFQMC_to_the_cohesive_energy_in_eV_per_atom": 0.1, "share_of_the_cohesive_energy_that_comes_from_correlation_in_%": 32}, "structure": {"cell": {"a": 5.371, "b": 9.034, "c": 5.397, "beta": 112.03}, "sites": [["Li", "4e", 0, 0.2413, 0.25], ["Li", "4e", 0, 0.925, 0.25], ["Zr", "4e", 0, 0.5913, 0.25], ["O", "4c", 0.25, 0.25, 0], ["O", "8f", 0.2309, 0.4243, 0.5127]], "relaxed_in": "r²SCAN", "starting_structure": "a calculated one from the Materials Project"}, "notes_on_the_results": {"notes": ["Cohesive energy by AFQMC: 5.95 ± 0.09 eV per atom, from free atoms that are calculated in the same way, without zero-point motion.", "r²SCAN itself gives 5.85 eV per atom, so the correction by AFQMC is 0.10 ± 0.09.", "That correction is under twice its error, so it doesn't quite settle whether the two methods disagree.", "On the same structure, Hartree–Fock gives 4.04 eV per atom, and with the RPA's correlation on its orbitals it gives 5.52. The walk adds 0.43 to that, since at a complete basis the RPA overstates the free atoms' correlation more than the crystal's. So correlation gives 32 ± 1% of the cohesive energy.", "In the walk of a free atom of Zr, our DFT code warned that another state lies near, and the error allows 0.3 eV for each such atom.", "The error is judged from tests against measurements, the walk's noise and the supercell's shape. Much of it cancels between two forms of one formula, whose corrections have differed by about 0.02 eV per atom in our runs. The walk had 156 orbitals, and was carried to a complete basis by walking with more for each electron in the same cell. The last part of that way is by a rule that we fitted on smaller crystals and free atoms. It adds 0.31 eV per atom to the walk's correction of the crystal's energy by the RPA, which the free atoms' calculated part largely cancels."], "on_the_method": {"uncertainty_of_the_calculation": {"cohesive energy": "0.09 eV per atom"}}}, "run_times": {"this_calculation": ["Our DFT code, PBEsol ground state (12 atoms, 3×3×3 k-mesh): 1 s on 4 vCPUs (AMD EPYC).", "Our DFT code, free-projection AFQMC energy with its PBEsol orbitals (12 atoms, 1 k-point, 48 correlated electrons, 156 orbitals, statistical error of 0.6 meV per atom): 6.4 min on 16 vCPUs (Intel Xeon).", "Our DFT code, free-projection AFQMC energy with its PBEsol orbitals (12 atoms, 1 k-point, 48 correlated electrons, 288 orbitals, statistical error of 0.7 meV per atom): 8.1 min on 32 vCPUs (AMD EPYC)."]}}